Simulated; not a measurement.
{"title": "Cl* + H* → HCl(g), at facing atoms of two dimer rows (Ge–Cl and Ge–H) on otherwise H-covered Si(001)-2×1", "sort": "recombinative desorption", "process": "epitaxy on Si from the vapour, or its doping, pretreatment or contamination", "equation": "Cl* + H* → HCl(g)", "surface": "H-covered Si(001)-2×1: rows of dimers, eight to a cell. Each dangling bond bears H, except at the reacting site. The site is facing atoms of two dimer rows (Ge and Ge), of which the first bears Cl and the second H. In the equation, * marks a group on the surface.", "series": [{"series": "recombinative desorption, as the site changes (reaction: Cl* + H* → HCl(g); crystal: Si; face: (001)-2×1; cover of the other sites: H; site's atoms: Ge and Ge)", "what_changes": "the site", "here": "at facing atoms of two dimer rows (Ge–Cl and Ge–H)"}, {"series": "recombinative desorption, as the reaction changes (crystal: Si; face: (001)-2×1; cover of the other sites: H; site: facing atoms of two dimer rows; site's atoms: Ge and Ge)", "what_changes": "the reaction", "here": "Cl* + H* → HCl(g), at facing atoms of two dimer rows (Ge–Cl and Ge–H)"}, {"series": "recombinative desorption, as the site's atoms change (reaction: Cl* + H* → HCl(g); crystal: Si; face: (001)-2×1; cover of the other sites: H; site: facing atoms of two dimer rows)", "what_changes": "the site's atoms", "here": "at facing atoms of two dimer rows (Ge–Cl and Ge–H)"}, {"series": "recombinative desorption, as the cover of the other sites changes (reaction: Cl* + H* → HCl(g); crystal: Si; face: (001)-2×1; at facing atoms of two dimer rows (Ge–Cl and Ge–H))", "what_changes": "the cover of the other sites", "here": "H"}], "method": {"slab": "The slab has 7 atomic layers, and was built at the bulk's r²SCAN+rVV10 lattice constants. Its lowest two layers are held, as is the underside's ending of H. The top's reconstruction and cover were chosen, and weren't tested against others. For this record DFT relaxed all but the 64 held atoms of the slab's 160 (Ge₂Si₁₁₀H₄₇Cl), in a periodic cell of 15.37 by 15.37 Å at 90° (2.36 nm²) that is 22.5 Å high.", "dft": "Plane-wave PAW DFT in our DFT code, with a cutoff of 510 eV (around which the plane waves fade out), the single k-point (0.25, 0.25), Gaussian smearing of 0.02 eV and a dipole correction. Each gas is one molecule in a box, at the same cutoff. Structures were converged on r²SCAN+rVV10's own forces, to 0.03 eV/Å unless a doubt says otherwise, by our optimiser, in which a learned potential only chooses the next point. Each energy is then a single point with a search for lower electronic states, magnetic ones included. The values in HSE06-D3(BJ), rev-vdW-DF2 and RPBE are such single points on r²SCAN+rVV10's structures, and not those methods' own minima or saddles. RPBE has no dispersion term, so can put a state that dispersion binds, as it does a large adsorbed molecule, far too high.", "search": "Paths were searched with the potential PET-MAD (PET-MAD-S 1.6, learned from r²SCAN without spin), with D3(BJ) added. From 1 choice of reacting atoms it relaxed 80 poses with the bonds half made, tried to climb from 1 of them to saddles, and drove the bonds from 10 other starts, and found 10 paths, repeats included. One of the lowest paths was then tried in DFT. A lower path, or another reaction altogether, may exist.", "zero_point_terms": "They are harmonic, from the vibrations of 12 atoms at and around the reacting bonds, with all the others held. Each is for r²SCAN+rVV10's own states, and needn't suit a method whose value is between others.", "warnings": "The optimiser's points go through the program's interface for dynamics, which can warn of a trajectory's energy whenever the search jumps to an unrelated structure. A real change of electronic state at a given structure shows against its single point, and is then listed as a doubt."}, "known_errors": ["This sort of step missed our check against measurements. Against 6 measured barriers to the desorption of H₂ from Si, Ge and diamond, and of HCl and HBr from Ge, with zero-point terms added and the lowest of our mechanisms for each, r²SCAN+rVV10 was off by 0.33 eV on average (15% of their mean size), and too high in 4. On the same structures the error was 0.34 eV (15%) in HSE06-D3(BJ), 0.43 eV (19%) in rev-vdW-DF2, 0.49 eV (21%) in RPBE. Of 8 differences over 0.3 eV between those cases, r²SCAN+rVV10 had the right sign in 8, and was off by 0.63 eV (39%) on average. Most of the references rest on desorption peaks with an assumed prefactor, and are uncertain by about 15%. The largest misses, on diamond, are each for one mechanism. ", "In 94 random steps of this kind, a second search with two to four times the tries found a path more than 0.1 eV lower, or one with no barrier, in 6, where barriers averaged 1.0 eV. Six slower ones hadn't ended, and neither search can find a mechanism that wasn't among its routes.", "On our structures, mostly of non-metals, VASP's single points repeated 133 of r²SCAN+rVV10's barriers to 0.008 eV on average (1% of their mean size), and 159 reaction energies to 0.012 eV (1%). A finer k-mesh moved such values by under 0.01 eV on average (under 1%), and by 0.17 eV at most.", "Energies are electronic ones, extrapolated to no smearing, with no zero-point, thermal or entropy terms and no spin–orbit coupling. They hold for this slab and coverage, and the slab's size wasn't varied for this case."], "doubts": ["Some of these results are doubtful; see the notes after them."], "reacting_bonds": {"site_and_mechanism": "the two groups join and leave", "bonds_to_form": ["Cl160–H159"], "bonds_to_break": ["Ge10–H159"], "bonds_free_to_break_or_stay": ["Ge11–Cl160"]}, "outcome": "No saddle was found, and the barrier is unknown. A rough scan of the bonds' lengths rose 0.12 eV above both the path's start and the products apart.", "values": [{"quantity": "barrier", "definition": "No saddle was found, in r²SCAN+rVV10. The other methods didn't test that.", "eV": null}, {"quantity": "reaction energy", "definition": "The energy of the products apart less that of the surface before the step. It's negative where the step releases energy. The surface after is the lowest of 3 relaxed forms.", "eV": {"r²SCAN+rVV10": 2.44, "HSE06-D3(BJ)": 2.46, "rev-vdW-DF2": 2.34, "RPBE": 2.0}, "agreement": "The slab's 3 methods with dispersion agree on the sign, and span 0.12 eV, or 5% of r²SCAN+rVV10's value. RPBE, without dispersion, has the same sign as r²SCAN+rVV10.", "zero_point_term_to_add_eV": {"r²SCAN+rVV10": -0.06}}], "states": {"about": "All of these are r²SCAN+rVV10's, unless a key names another method. An atom's number is its place in the cell, and a bonded neighbour is any atom within about 1.3 times the sum of the covalent radii, which at a saddle can be a mere contact. Energies count from the surface before the step, with any arriving gas far away. Stiff vibrations are the harmonic ones above 1300 cm⁻¹, of the atoms around the reacting bonds alone. Bader's charges are left out where their basins were doubtful, and on a slab with covalent bonds between like atoms, where their signs can mislead. Löwdin's are on another scale, and are too positive by the electrons that their orbitals miss, as their mean shows. Atoms' moments are Hirshfeld's. A slab's gap and edges are those of the whole thin slab at its k-points, surface states and underside included, so they aren't the material's own. Those points omit Γ, so they can overstate even the slab's gap, and serve only to compare states. Where a molecule has no bound empty level, its LUMO is a state of its box. The dipole is the whole cell's, and is positive where its positive end is on top.", "in_order": [{"state": "the surface before the step", "is": "a minimum", "energy_eV": 0.0, "lengths_Å": {"Cl160–H159": 3.95, "Ge10–H159": 1.53, "Ge11–Cl160": 2.19}, "stiff_vibrations_per_cm": [2078, 2161, 2172], "bonded_neighbours_Å": {"Ge10": "H159 1.53, Si26 2.39, Si22 2.39, Si9 2.45", "Ge11": "Cl160 2.19, Si23 2.39, Si27 2.39, Si12 2.45", "H159": "Ge10 1.53", "Cl160": "Ge11 2.19"}, "loewdin_charges_e": {"Ge10": 0.04, "Ge11": 0.25, "H159": 0.0, "Cl160": -0.28, "mean of all atoms": 0.04}, "gap_eV": {"r²SCAN+rVV10": 1.98, "HSE06-D3(BJ)": 2.44}, "band_edges_from_the_vacuum_eV": {"r²SCAN+rVV10": {"highest_filled": -5.54, "lowest_empty": -3.56}, "HSE06-D3(BJ)": {"highest_filled": -5.79, "lowest_empty": -3.36}}, "dipole_e_Å": -0.02}, {"state": "the path's start", "is": "a minimum", "energy_eV": 0.0, "lengths_Å": {"Cl160–H159": 3.95, "Ge10–H159": 1.53, "Ge11–Cl160": 2.19}}, {"state": "the path's end", "is": "no minimum, but the point to which the atoms were dragged", "energy_eV": 2.56, "lengths_Å": {"Cl160–H159": 1.29, "Ge10–H159": 3.17, "Ge11–Cl160": 4.27}}, {"state": "the surface after the step", "is": "a minimum", "stiff_vibrations_per_cm": [2160, 2162], "bonded_neighbours_Å": {"Ge10": "Si26 2.39, Si22 2.39, Si9 2.45", "Ge11": "Si27 2.39, Si23 2.39, Si12 2.45"}, "loewdin_charges_e": {"Ge10": -0.05, "Ge11": -0.05, "mean of all atoms": 0.04}, "moments_muB": {"cell": 0.0, "Ge11": -0.56, "Ge10": 0.56}, "gap_eV": {"r²SCAN+rVV10": 1.03, "HSE06-D3(BJ)": 1.39}, "band_edges_from_the_vacuum_eV": {"r²SCAN+rVV10": {"highest_filled": -5.09, "lowest_empty": -4.07}, "HSE06-D3(BJ)": {"highest_filled": -5.26, "lowest_empty": -3.88}}, "dipole_e_Å": 0.19}, {"state": "the leaving gas", "is": "a molecule of HCl", "lengths_Å": {"Cl160–H159": 1.28}, "stiff_vibrations_per_cm": [2971], "bonded_neighbours_Å": {"H159": "Cl160 1.28", "Cl160": "H159 1.28"}, "loewdin_charges_e": {"H159": 0.28, "Cl160": -0.19, "mean of all atoms": 0.05}, "homo_lumo_gap_eV": {"r²SCAN+rVV10": 7.77, "HSE06-D3(BJ)": 8.29}}]}, "structures": {"about": "Positions in Å of the reacting groups and the atoms that hold them, with the vacuum along +z. The slab is periodic in its plane, so two bonded atoms may be printed a cell apart. The minima and saddles are r²SCAN+rVV10's.", "the path's start": "Si9 0.69 7.69 15.00; Ge10 3.13 7.69 15.03; Ge11 8.42 7.69 14.95; Si12 10.87 7.69 15.00; Si22 3.73 5.74 13.77; Si23 7.78 5.72 13.75; Si26 3.73 9.63 13.77; Si27 7.78 9.66 13.75; H159 3.69 7.69 16.46; Cl160 7.60 7.69 16.99", "the surface after the step": "Si9 0.66 7.69 14.99; Ge10 3.12 7.69 15.00; Ge11 8.42 7.69 15.00; Si12 10.87 7.69 14.99; Si22 3.75 5.74 13.76; Si23 7.79 5.74 13.76; Si26 3.75 9.64 13.76; Si27 7.79 9.64 13.76"}, "notes_on_the_results": {"doubts": ["A further relaxation, which began with an unpaired electron on each lone dangling bond, lowered the surface after the step by 0.39 eV in r²SCAN+rVV10, and the values use that form. The way to it wasn't calculated, and any other state with two such bonds may be too high by about as much.", "The products apart have unpaired spins, which the path's end lacks, and the stretch on which those unpair wasn't calculated."]}, "run_times": ["relaxations with the learned potential PET-MAD and D3(BJ) (160 atoms): 46 s on 8 vCPUs (AMD EPYC).", "search for the step's paths with the learned potential PET-MAD and D3(BJ) (160 atoms): 487 s on 16 vCPUs (Intel Xeon).", "r²SCAN+rVV10 relaxation in our DFT code, with the learned potential PET-MAD choosing the steps, 6 runs (158 to 160 atoms): 59 to 215 s each on 16 vCPUs (AMD EPYC, Intel Xeon).", "r²SCAN+rVV10 single point in our DFT code, with a search for lower electronic states, 8 runs (158 to 160 atoms): 97 to 360 s each on 16 vCPUs (AMD EPYC).", "r²SCAN+rVV10 search for saddles and their ends in our DFT code, with the learned potential PET-MAD choosing the steps (160 atoms): 1,122 s on 16 vCPUs (AMD EPYC).", "r²SCAN+rVV10 relaxation of a molecule in our DFT code, with the learned potential PET-MAD choosing the steps (2 atoms): 20 s on 8 vCPUs (AMD EPYC).", "r²SCAN+rVV10 single point of a molecule in our DFT code, with a search for lower electronic states (2 atoms): 23 s on 8 vCPUs (AMD EPYC).", "rev-vdW-DF2 single point of a molecule in our DFT code, with a search for lower electronic states (2 atoms): 16 s on 8 vCPUs (AMD EPYC).", "RPBE single point of a molecule in our DFT code, with a search for lower electronic states (2 atoms): 7 s on 8 vCPUs (AMD EPYC).", "HSE06-D3(BJ) single point of a molecule in our DFT code, with a search for lower electronic states (2 atoms): 17 s on 8 vCPUs (AMD EPYC).", "rev-vdW-DF2 single point in our DFT code, with a search for lower electronic states, 2 runs (158 to 160 atoms): 68 to 249 s each on 16 vCPUs (AMD EPYC, Intel Xeon).", "RPBE single point in our DFT code, with a search for lower electronic states, 2 runs (158 to 160 atoms): 66 to 172 s each on 16 vCPUs (AMD EPYC, Intel Xeon).", "HSE06-D3(BJ) single point in our DFT code, with a search for lower electronic states (160 atoms): 25 s on one H200.", "HSE06-D3(BJ) single point in our DFT code, with a search for lower electronic states (158 atoms): 443 s on 16 vCPUs (AMD EPYC).", "r²SCAN+rVV10 force constants by finite differences in our DFT code, 2 runs (158 to 160 atoms): 826 to 2,232 s each on 16 vCPUs (AMD EPYC).", "r²SCAN+rVV10 force constants by finite differences in our DFT code (2 atoms): 21 s on 8 vCPUs (AMD EPYC)."]}